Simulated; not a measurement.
{"formula": "Na2La2PaSe6", "space_group": "C2/m", "property": "electric field gradients and quadrupole couplings", "method": {"name": "r²SCAN+rVV10", "program": "dft", "known_error": "In our tests on 74 crystals, none a known magnet or with a U, 83 quadrupole couplings lay typically 10% from the measured ones, but small ones can be far off, and in four salts with nearly degenerate d orbitals Fe's Mössbauer splittings were mostly 1.6 to 3 times too large."}, "notes": ["The gradients are for atoms at rest. Vzz is the tensor's principal value of largest size. A coupling is the size of eQVzz/h, for the isotope's tabulated quadrupole moment Q (Stone, IAEA, INDC(NDS)-0833, 2021). A site's number counts its element's sites in the structure's order.", "Spin–orbit coupling is left out, which can move the gradients at and beside Pa. In our tests it moved some heavy elements' by next to nothing, and Bi's in Bi₂Se₃ by over half.", "The gradients are those of the magnetic state, whose order, uneven filling of the orbitals or slight distortion can give a site a gradient or an asymmetry that the structure's symmetry forbids. Where it makes a site's atoms differ, the largest is given. An NQR line leaves out the hyperfine field of that order, which would split it.", "The remaining notes are on the crystal's structure and ground state.", "Few compounds of Pa have been made, so a missing competing phase is likelier than usual.", "A partly filled 5f shell has several states in r²SCAN, and a calculation can end in one that is up to 0.1 eV per atom above the lowest, with another gap and another ranking of the magnetic orders.", "r²SCAN puts the filled 5f levels of protactinium too high and the empty ones too low, so the real gap may be much wider than r²SCAN's.", "With spin–orbit coupling a gap in r²SCAN+rVV10 is usually too narrow, so it needn't be nearer the real one than the gap without.", "r²SCAN+rVV10 can choose the wrong magnetic order, or give one to a crystal that really has none."], "caution": "Some of these results are doubtful; see the notes after them.", "values": {"sites": {"Na": {"Vzz_1e21_V_per_m2": -0.156, "asymmetry": 0.51, "Vzz_axis": "towards a neighbouring Se", "isotope": "23Na", "quadrupole_coupling_size_MHz": 0.392, "highest_NQR_line_MHz": 0.204}, "La": {"Vzz_1e21_V_per_m2": 5.64, "asymmetry": 0.14, "isotope": "139La", "quadrupole_coupling_size_MHz": 28.1, "highest_NQR_line_MHz": 6.01}, "Pa": {"Vzz_1e21_V_per_m2": null}, "Se1": {"Vzz_1e21_V_per_m2": -2.85, "asymmetry": 0.08}, "Se2": {"Vzz_1e21_V_per_m2": -2.02, "asymmetry": 0.31}}}, "structure": {"cell": {"a": 7.527, "b": 12.883, "c": 7.193, "beta": 110.24}, "sites": [["Na", "4g", 0, 0.1695, 0], ["La", "4h", 0, 0.3352, 0.5], ["Pa", "2c", 0, 0, 0.5], ["Se", "4i", 0.236, 0, 0.2632], ["Se", "8j", 0.2372, 0.1618, 0.7365]], "relaxed_in": "r²SCAN+rVV10", "starting_structure": "a calculated one from the Alexandria database"}, "ground_state": {"method": "r²SCAN+rVV10", "program": "dft", "energy_above_hull_meV_per_atom": 63, "magnetic_order": "ferromagnetic", "kind_of_order_is_decided_in_this_method": false}, "notes_on_the_results": {"notes": ["In 10²¹ V/m², Vzz comes out as +9.55 (asymmetry 0.87) at Pa. That isn't given as a value, since the f shell may be partly filled, and this calculation can't be relied on for which of its orbitals are filled.", "Where the asymmetry is near 1, Vzz's sign and axis say little.", "The remaining notes are on the crystal's structure and ground state.", "The ground state's moments on protactinium are the spins alone, without the orbital moments that spin–orbit coupling brings. The real moments on protactinium, and their order, may be quite different, or they may vanish.", "The magnetic order is undecided, since the lowest states are too close to rank with confidence. The spins lie 7.2 Å or more apart and hardly couple, so they would be paramagnetic at all but the lowest temperatures."]}, "run_times": {"this_property": ["r²SCAN+rVV10 single point with electric field gradients (11 atoms, 150 k-points, spin-polarised): 60 s on 16 vCPUs (Intel Xeon)."]}}